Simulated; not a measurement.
{"formula": "In2Sn2Bi", "space_group": "P-3m1", "property": "electric field gradients and quadrupole couplings", "method": {"name": "r²SCAN+rVV10", "program": "dft", "known_error": "In our tests on 74 crystals, 83 quadrupole couplings of various elements lay typically 10% from the measured ones, and within 25% four times in five, though small ones can be far off."}, "notes": ["The gradients are for atoms at rest. Vzz is the tensor's principal value of largest size. A coupling is the size of eQVzz/h, for the isotope's tabulated quadrupole moment Q (Stone, IAEA, INDC(NDS)-0833, 2021, and for Bi arXiv:2503.19488). The gradients are calculated with harder PAW data than usual, which can change the gradients at elements other than Bi by about a tenth.", "Spin–orbit coupling is left out, which can move the gradients at and beside In, Sn and Bi. In our tests it moved some heavy elements' by next to nothing, and Bi's in Bi₂Se₃ by over half."], "caution": "Some of these results are doubtful; see the notes after them.", "values": {"sites": {"In": {"Vzz_1e21_V_per_m2": null}, "Sn": {"Vzz_1e21_V_per_m2": null}, "Bi": {"Vzz_1e21_V_per_m2": -15.4, "asymmetry": 0.0, "Vzz_axis": "along c", "isotope": "209Bi", "quadrupole_coupling_size_MHz": 157, "highest_NQR_line_MHz": 26.2}}}, "structure": {"cell": {"a": 3.399, "c": 13.704}, "sites": [["In", "2d", "1/3", "2/3", 0.2065], ["Sn", "2d", "1/3", "2/3", 0.5981], ["Bi", "1a", 0, 0, 0]], "relaxed_in": "r²SCAN+rVV10", "starting_structure": "a calculated one from the Alexandria database"}, "ground_state": {"method": "r²SCAN+rVV10", "program": "dft", "energy_above_hull_meV_per_atom": 138, "magnetic_order": "none"}, "notes_on_the_results": {"notes": ["In 10²¹ V/m², Vzz comes out as −0.29 (asymmetry 0.00) at In and −0.6 (asymmetry 0.00) at Sn. That isn't given as a value, since it changes much with the k-points.", "By Löwdin's projections, Bi's p orbital along the axis of Vzz holds 1.03 electrons, and the two across it 0.98 each on average. These counts move charge from anions to cations, so they compare only between sites with like neighbours, and to about 0.03 electron. In our tests an imbalance of under 0.2 electron followed the gradient poorly."]}, "run_times": {"this_property": ["r²SCAN+rVV10 single point with electric field gradients, 2 runs (5 atoms, 800 eV cutoff): 28 s (1,805 k-points) and 46 s (3,042 k-points) on 16 vCPUs (Intel Xeon).", "r²SCAN+rVV10 single point (5 atoms, 900 k-points): 19 s on 4 vCPUs (Intel Xeon).", "Together these used 21 vCPU-minutes."]}}